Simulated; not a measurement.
{"material": "amorphous SiO₂/largely crystalline HfO₂ with an oxide layer of 75% Ti and 25% Sn", "family": "dipole layers between amorphous silica and largely crystalline hafnia", "design": {"dopant": "Sn", "codopant": "Ti", "share": 75}, "added_cations_1e14_per_cm2": {"Sn": 1.81, "Ti": 5.44}, "method": "Learned potentials made this structure. NEP89 quenched the two films, and PET-MAD relaxed them, and then, with every mass set to 25 u, melted the middle of the stack at 5000 K, held it at 3200 K for 4.5 ps, cooled it to 1400 K in 9 ps and then to 100 K, and relaxed it. r²SCAN at 500 eV (PAW, Γ point, dipole correction) then relaxed it for up to 12 steps, towards 0.12 eV/Å. Atoms tagged 0 stayed where the potentials put them, and those tagged 2 moved as one body. The undoped stacks' and crystalline oxides' values were calculated beforehand in the DFT code, with the same PAW files. A threshold shift is the vacuum step of a blank, which is the same stack with a layer of HfO₂, less this stack's.", "check_against_measurements": "This method missed its check: for six elements, differences between mean shifts were 0.32 V off, where 0.25 was allowed and predicting no change gives 0.44. That supports a large change's direction, and not its size. The other quantities are unchecked. No measured shift was compared for Sn. Measured with Ti alone, in other stacks: about +0.25 V for 1 nm of its oxide (Maeng et al., Applied Physics Letters 96, 082905, 2010).", "limits": "There is no silicon channel, gate metal or fixed charge, and the layer was put at the interface by hand. The potentials have no explicit long-range electrostatics. PET-MAD's energies favour large dipoles more than r²SCAN's do, so it probably exaggerates differences between layers. The slab's free faces can set its gap. The melt's height is fixed by an assumed volume for each oxide, which the added thickness mostly repeats.", "note": "This is one small glass. Its step scatters from glass to glass by 0.6 to 1.2 V, depending on the layer, so only the mean of many is a prediction. A state's shares are as the DFT code divides it among the atoms, and another division would give other shares.", "zero_of_the_shifts": "The blank only adds HfO₂ to HfO₂, which should shift nothing, yet its vacuum step lies 0.26 ± 0.05 V from that of the stack with no layer, for an unknown cause. So the zero of these shifts is unsure by about that much, and those from the blank were mostly more negative than the measured ones. This layer's mean shift is negative from the blank and positive from the stack with no layer, so the calculation doesn't show which way it moves a threshold.", "threshold_shift_of_all_cells_V": {"mean": -0.15, "standard_error": 0.065, "cells": 123, "mean_from_the_stack_with_no_layer": 0.126}, "r2SCAN": {"vacuum_step_hafnia_less_silica_eV": -1.683, "slab_gap_eV": 2.964, "highest_filled_state_shares": {"Si": 0.02, "O": 0.63, "Hf": 0.0, "Ti": 0.02, "Sn": 0.32}, "lowest_empty_state_shares": {"Si": 0.0, "O": 0.26, "Hf": 0.03, "Ti": 0.72, "Sn": 0.0}, "threshold_shift_V": -0.158, "largest_force_left_eV_per_angstrom": 0.083, "dopants": {"Sn": {"effective_coordination_number": 3.09, "oxygen_bond_angstrom": 2.034, "share_of_its_oxygens_on_Si": 0.71, "share_of_its_oxygens_on_Hf": 0.14}, "Ti": {"effective_coordination_number": 4.19, "oxygen_bond_angstrom": 1.859, "share_of_its_oxygens_on_Si": 0.09, "share_of_its_oxygens_on_Hf": 0.87}}, "Si_O_Si_bridges": 43, "oxygens_on_one_Si": 10, "O_O_bonds": 1}, "structure_from_the_learned_potentials": {"cell_angstrom": [10.5, 10.5, 29.0], "elements": "Si O O O O Si Si O O O Si O Si O O Si Si O Si Si O O O O O O O Si O O Si O O O O O O O Si O Si Si O O Si O Si O O O O Si O O O O Si O O O Si O O Si O O Si O O Si Si Si O O O O Hf O O Hf Hf O O O O O Hf O O O O O Hf O O O Hf O O O O O O Hf O O Hf Hf Hf O O O O O Hf O O Hf Hf Hf O O Hf O O Hf O O O O Hf Hf O O Hf O Hf O Hf Hf O Hf Hf O O Ti O O O O O O Ti Ti O O O O O O Sn Sn O O Ti O Ti Ti", "tags": "111110100100100011010101010011010011110010011010100100100001111001011011112111211211121112121122212211112122121221111112222221212122112222122222111111111111111111111111", "positions_angstrom": [[6.816, 3.75, 12.271], [7.048, 0.143, 15.752], [1.997, 8.279, 11.218], [2.027, 10.135, 18.409], [7.132, 6.546, 11.566], [1.683, 9.349, 5.891], [9.212, 6.808, 9.55], [3.358, 4.165, 8.487], [4.925, 0.256, 5.649], [8.796, 8.198, 10.252], [9.61, 0.079, 6.075], [5.833, 0.377, 8.115], [2.961, 1.834, 11.35], [0.012, 7.313, 8.767], [5.95, 8.423, 5.319], [5.747, 9.278, 8.385], [8.017, 2.2, 10.01], [1.834, 2.996, 11.563], [7.364, 8.308, 6.163], [5.269, 1.5, 13.227], [2.105, 6.207, 7.734], [0.286, 4.407, 12.797], [8.967, 1.576, 5.897], [7.684, 9.426, 12.145], [4.511, 8.769, 7.44], [5.797, 9.204, 10.036], [7.072, 8.589, 7.747], [4.584, 9.181, 5.846], [9.484, 2.301, 10.658], [2.598, 1.814, 17.14], [1.116, 0.447, 8.196], [4.144, 2.249, 12.32], [8.209, 4.13, 6.588], [3.106, 8.949, 5.168], [9.286, 7.308, 12.731], [2.426, 5.785, 12.224], [7.258, 0.834, 10.446], [5.489, 0.11, 12.385], [8.014, 2.541, 6.819], [8.266, 6.064, 8.488], [9.072, 6.756, 16.528], [0.682, 6.831, 7.363], [0.907, 7.991, 6.284], [10.367, 9.624, 11.865], [6.529, 10.126, 11.218], [1.533, 2.036, 8.181], [9.044, 8.642, 11.794], [8.243, 2.182, 8.391], [1.446, 4.996, 10.053], [2.145, 10.183, 7.203], [6.48, 2.259, 6.412], [1.331, 9.735, 11.136], [10.131, 0.107, 7.633], [10.202, 5.732, 6.707], [6.672, 2.353, 13.111], [7.892, 6.78, 5.994], [8.597, 5.654, 6.938], [3.987, 2.076, 7.221], [8.492, 9.428, 5.756], [9.454, 5.705, 10.725], [1.441, 4.615, 11.656], [3.558, 6.514, 9.949], [7.076, 3.392, 10.688], [5.31, 1.259, 6.853], [0.48, 10.253, 5.197], [3.482, 1.848, 9.824], [3.064, 2.584, 8.419], [1.18, 10.253, 9.633], [4.271, 7.655, 12.25], [2.675, 5.5, 9.054], [3.05, 7.068, 11.413], [8.569, 5.971, 12.064], [8.164, 4.566, 12.824], [3.772, 5.4, 20.223], [2.008, 9.375, 22.018], [5.318, 0.039, 18.148], [7.163, 9.45, 17.696], [6.385, 7.42, 14.472], [9.007, 9.375, 22.017], [3.794, 9.19, 18.43], [2.012, 6.713, 19.628], [3.758, 9.049, 23.831], [0.968, 10.316, 15.901], [0.42, 7.936, 19.429], [9.004, 9.155, 18.599], [2.004, 1.402, 21.817], [0.096, 4.294, 14.979], [3.806, 0.08, 20.174], [7.114, 8.156, 19.623], [5.507, 4.123, 22.017], [7.305, 5.6, 20.088], [9.008, 4.127, 22.02], [5.605, 6.864, 19.752], [6.718, 5.279, 16.234], [3.757, 1.356, 23.771], [0.256, 6.608, 23.782], [3.759, 10.488, 22.3], [2.104, 5.166, 18.278], [7.258, 6.607, 23.776], [2.009, 4.127, 22.015], [3.79, 7.915, 19.927], [7.266, 0.507, 20.294], [7.597, 3.045, 16.587], [5.487, 1.338, 19.66], [0.26, 3.797, 23.83], [5.4, 8.117, 17.624], [5.507, 7.902, 23.407], [0.256, 10.49, 22.301], [7.216, 4.419, 18.006], [7.256, 3.797, 23.832], [3.738, 4.188, 16.544], [0.257, 9.05, 23.83], [9.005, 1.403, 21.82], [3.623, 2.512, 19.737], [3.94, 4.131, 18.646], [0.217, 0.282, 20.216], [4.114, 6.651, 15.602], [9.065, 1.336, 19.566], [8.97, 7.221, 19.726], [9.007, 7.903, 23.408], [9.009, 6.654, 21.823], [3.759, 6.607, 23.779], [5.507, 2.651, 23.406], [5.505, 1.402, 21.82], [0.257, 1.357, 23.773], [2.018, 1.223, 19.691], [7.256, 9.048, 23.831], [10.132, 1.028, 17.664], [5.505, 6.65, 21.823], [10.327, 7.746, 16.553], [9.008, 2.652, 23.406], [2.006, 7.904, 23.411], [0.211, 5.511, 20.13], [9.011, 5.913, 18.023], [0.258, 5.242, 22.308], [5.508, 9.373, 22.015], [3.758, 5.24, 22.306], [7.258, 1.356, 23.778], [0.31, 9.296, 17.682], [7.258, 5.239, 22.305], [2.006, 6.654, 21.826], [2.008, 2.652, 23.403], [7.259, 10.49, 22.304], [3.757, 3.798, 23.831], [9.238, 5.662, 15.364], [5.916, 6.829, 16.145], [2.491, 7.631, 17.674], [9.79, 2.167, 15.204], [5.837, 3.108, 18.754], [0.23, 3.791, 16.96], [5.388, 5.572, 18.248], [4.661, 1.561, 14.73], [10.497, 4.165, 18.715], [0.814, 1.508, 16.23], [5.491, 4.622, 12.627], [0.77, 2.789, 19.524], [7.716, 0.971, 18.068], [2.217, 0.441, 11.816], [1.804, 2.721, 14.875], [1.538, 5.613, 15.254], [10.276, 2.004, 12.478], [5.708, 6.558, 12.91], [7.694, 7.627, 16.712], [8.36, 9.991, 15.968], [2.715, 6.04, 16.478], [8.801, 3.342, 19.067], [8.35, 1.495, 16.357], [3.392, 2.579, 15.712]]}, "structure_after_r2SCAN": {"cell_angstrom": [10.5, 10.5, 29.0], "elements": "Si O O O O Si Si O O O Si O Si O O Si Si O Si Si O O O O O O O Si O O Si O O O O O O O Si O Si Si O O Si O Si O O O O Si O O O O Si O O O Si O O Si O O Si O O Si Si Si O O O O Hf O O Hf Hf O O O O O Hf O O O O O Hf O O O Hf O O O O O O Hf O O Hf Hf Hf O O O O O Hf O O Hf Hf Hf O O Hf O O Hf O O O O Hf Hf O O Hf O Hf O Hf Hf O Hf Hf O O Ti O O O O O O Ti Ti O O O O O O Sn Sn O O Ti O Ti Ti", "tags": "111110100100100011010101010011010011110010011010100100100001111001011011112111211211121112121122212211112122121221111112222221212122112222122222111111111111111111111111", "positions_angstrom": [[6.877, 3.781, 12.276], [7.689, 0.215, 15.614], [2.106, 8.268, 11.178], [2.724, 10.222, 18.211], [7.057, 6.525, 11.677], [1.683, 9.349, 5.891], [9.21, 6.806, 9.55], [3.358, 4.165, 8.487], [4.925, 0.256, 5.649], [8.797, 8.195, 10.256], [9.61, 0.079, 6.075], [5.833, 0.377, 8.115], [3.056, 1.801, 11.343], [0.012, 7.313, 8.767], [5.95, 8.423, 5.319], [5.747, 9.278, 8.385], [7.99, 2.246, 9.999], [1.944, 2.978, 11.519], [7.364, 8.308, 6.163], [5.435, 1.448, 13.152], [2.105, 6.207, 7.734], [0.422, 4.358, 12.775], [8.967, 1.576, 5.897], [7.799, 9.506, 12.111], [4.511, 8.769, 7.44], [5.835, 9.185, 10.028], [7.072, 8.589, 7.747], [4.584, 9.181, 5.846], [9.462, 2.375, 10.635], [3.1, 1.986, 17.098], [1.116, 0.447, 8.196], [4.241, 2.196, 12.334], [8.209, 4.13, 6.588], [3.106, 8.949, 5.168], [9.319, 7.312, 12.711], [2.52, 5.746, 12.187], [7.246, 0.868, 10.413], [5.558, 0.045, 12.353], [8.014, 2.541, 6.819], [8.266, 6.064, 8.488], [9.75, 6.919, 16.365], [0.682, 6.831, 7.363], [0.907, 7.991, 6.284], [10.464, 9.583, 11.858], [6.603, 10.108, 11.175], [1.533, 2.036, 8.181], [9.114, 8.648, 11.786], [8.243, 2.182, 8.391], [1.439, 5.002, 10.035], [2.145, 10.183, 7.203], [6.48, 2.259, 6.412], [1.418, 9.716, 11.125], [10.131, 0.107, 7.633], [10.202, 5.732, 6.707], [6.817, 2.312, 13.006], [7.892, 6.78, 5.994], [8.597, 5.654, 6.938], [3.987, 2.076, 7.221], [8.492, 9.428, 5.756], [9.416, 5.712, 10.732], [1.543, 4.581, 11.609], [3.607, 6.484, 9.936], [7.054, 3.448, 10.669], [5.31, 1.259, 6.853], [0.48, 10.253, 5.197], [3.539, 1.834, 9.805], [3.064, 2.584, 8.419], [1.203, 10.26, 9.636], [4.339, 7.608, 12.31], [2.675, 5.5, 9.054], [3.153, 7.053, 11.409], [8.532, 6.003, 12.072], [8.245, 4.558, 12.812], [4.479, 5.55, 20.037], [2.71, 9.539, 21.832], [6.014, 0.18, 17.975], [7.844, 9.577, 17.534], [6.891, 7.597, 14.317], [9.708, 9.539, 21.831], [4.496, 9.326, 18.246], [2.716, 6.845, 19.428], [4.46, 9.213, 23.645], [1.59, 10.441, 15.722], [1.13, 8.062, 19.221], [9.679, 9.264, 18.434], [2.706, 1.566, 21.631], [0.677, 4.398, 14.875], [4.492, 0.225, 19.978], [7.779, 8.293, 19.42], [6.209, 4.287, 21.831], [7.985, 5.753, 19.913], [9.71, 4.291, 21.834], [6.289, 6.992, 19.568], [7.463, 5.457, 16.044], [4.459, 1.52, 23.585], [0.958, 6.772, 23.595], [4.461, 10.652, 22.114], [2.79, 5.276, 18.105], [7.96, 6.771, 23.59], [2.71, 4.291, 21.829], [4.482, 8.059, 19.746], [7.96, 0.646, 20.117], [8.08, 3.145, 16.405], [6.181, 1.48, 19.489], [0.962, 3.961, 23.644], [6.075, 8.248, 17.423], [6.209, 8.067, 23.221], [0.958, 10.654, 22.115], [7.883, 4.552, 17.813], [7.958, 3.961, 23.646], [4.427, 4.277, 16.408], [0.958, 9.215, 23.644], [9.707, 1.567, 21.634], [4.293, 2.646, 19.553], [4.632, 4.263, 18.492], [0.918, 0.389, 20.024], [4.8, 6.573, 15.204], [9.773, 1.496, 19.419], [9.658, 7.374, 19.552], [9.708, 8.067, 23.221], [9.71, 6.818, 21.637], [4.461, 6.771, 23.593], [6.209, 2.815, 23.22], [6.207, 1.566, 21.634], [0.959, 1.521, 23.587], [2.697, 1.355, 19.454], [7.957, 9.212, 23.645], [10.809, 1.119, 17.543], [6.207, 6.814, 21.637], [11.023, 7.879, 16.402], [9.709, 2.816, 23.22], [2.708, 8.068, 23.224], [0.904, 5.665, 19.955], [9.66, 6.084, 17.86], [0.96, 5.406, 22.122], [6.21, 9.537, 21.829], [4.46, 5.405, 22.119], [7.96, 1.52, 23.591], [0.971, 9.442, 17.521], [7.96, 5.403, 22.119], [2.708, 6.818, 21.64], [2.709, 2.816, 23.217], [7.96, 10.654, 22.117], [4.459, 3.962, 23.644], [9.89, 5.812, 15.221], [6.624, 6.983, 15.984], [3.263, 7.696, 17.46], [10.365, 2.338, 15.099], [6.516, 3.268, 18.63], [0.823, 3.917, 16.862], [6.065, 5.72, 18.031], [5.0, 1.476, 14.715], [11.139, 4.287, 18.602], [1.383, 1.614, 16.076], [5.572, 4.587, 12.831], [1.352, 2.881, 19.427], [8.409, 1.101, 17.918], [2.312, 0.414, 11.804], [2.37, 2.862, 14.778], [2.171, 5.695, 15.164], [10.253, 2.027, 12.417], [5.706, 6.543, 13.161], [8.378, 7.805, 16.497], [9.053, 10.166, 15.784], [3.415, 6.117, 16.291], [9.434, 3.484, 18.887], [8.92, 1.63, 16.204], [3.926, 2.686, 15.64]]}, "run_times": ["melt and quench of 2 cells with the learned potential PET-MAD, 64 runs (168 atoms): 2,200 to 5,316 s each on 4 vCPUs (AMD EPYC, Intel Xeon).", "r²SCAN relaxation, 128 runs (168 atoms): 105 to 1,274 s each on 16 vCPUs (AMD EPYC, Intel Xeon).", "HSE06 single point, 4 runs (168 atoms): 670 to 1,073 s each on 16 vCPUs (AMD EPYC, Intel Xeon)."]}